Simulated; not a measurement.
{"formula": "LaSnSb2", "space_group": "P4/mmm", "property": "orbital make-up of the electronic states", "method": {"name": "r²SCAN+rVV10, with Löwdin's projections of the states", "program": "our DFT code", "known_error": "In our tests on 61 crystals, our DFT code and VASP agreed within 0.05 eV on a centre and 1 point on a share nine times in ten, but another choice of orbitals often changes a share by 10 to 60% of itself, and typically moves a centre by 0.1 eV, or by 0.3 for an early metal's d and 0.7 for a metal's p."}, "notes": ["Our DFT code projects the states on free atoms' orbitals, made orthogonal by Löwdin's method, and our own script averages over energy, so counts and shares are approximate.", "A shell's centre is the mean energy of the middle 80% of its filled states, over all its element's atoms, and its marks are the means around their 10% and 90% points. Its count includes its share of the bonds, so a formally empty shell has one too.", "Energies are from the Fermi level, and states are counted down to −12 eV, or −17 for La 5d, Sn 5s, Sn 5p, Sb 5s and Sb 5p. A shell may have gaps between its marks, so its centre is a mean and needn't be a level. Weight in a distant band can pull a mark far out, and the centre too.", "Densities of states are of both spins, and are converged to about 5%, except beside narrow peaks and in dips. Those at the Fermi level are averaged over about 0.1 eV, so beside a steep edge they take in its tail.", "The rest of the states lies in shells that aren't named, such as most elements' outer s, or in no orbital, as between the atoms. Most metals' empty p shells aren't projected on, so their neighbours' counts and shares take in part of that weight.", "The d shell of La is wide enough to take in part of the neighbours' states, so its weight in the filled states and at the Fermi level can be too high.", "The f shell of La is empty in the free atom, so its count is mixed in from other states, and its weight in the filled states and at the Fermi level depends much on the projection.", "These states are calculated without spin–orbit coupling, which would split Sb 5p and Sn 5p."], "values": {"filled_shells": {"La 5d": {"electrons_per_atom": 2.2, "centre_eV": null, "lower_mark_eV": null, "upper_mark_eV": -0.6}, "La 4f": {"electrons_per_atom": 0.3, "centre_eV": -1.17, "lower_mark_eV": -4.3, "upper_mark_eV": -0.1}, "Sn 5s": {"electrons_per_atom": 1.6, "centre_eV": -6.75, "lower_mark_eV": -9.6, "upper_mark_eV": -1.8}, "Sn 5p": {"electrons_per_atom": 2.3, "centre_eV": -2.99, "lower_mark_eV": null, "upper_mark_eV": -0.5}, "Sb 5s": {"electrons_per_atom": 1.7, "centre_eV": -9.11, "lower_mark_eV": -10.7, "upper_mark_eV": -4.4}, "Sb 5p": {"electrons_per_atom": 3.2, "centre_eV": -2.67, "lower_mark_eV": -5.7, "upper_mark_eV": -0.6}}, "states_at_the_fermi_level_per_eV_per_atom": 0.57, "mean_states_per_eV_per_atom_in_ranges_from_the_fermi_level": {"−1.5 to 0 eV": 0.56, "−0.3 to 0 eV": 0.68, "0 to 0.3 eV": 0.44, "0 to 1.5 eV": 0.49}, "shares_at_the_fermi_level_percent": {"Sb 5p": 44, "Sn 5p": 19, "La 5d": 17, "La 4f": 8, "Sn 5s": 4, "Sb 5s": 4, "the rest": 4}, "states_at_the_fermi_level_per_eV_per_atom_of_its_element": {"La 5d": 0.4, "La 4f": 0.18, "Sn 5s": 0.088, "Sn 5p": 0.44, "Sb 5s": 0.042, "Sb 5p": 0.5}}, "structure": {"cell": {"a": 5.028, "c": 4.406}, "sites": [["La", "1a", 0, 0, 0], ["Sn", "1c", 0.5, 0.5, 0], ["Sb", "2e", 0, 0.5, 0.5]], "relaxed_in": "r²SCAN+rVV10", "starting_structure": "a calculated one from the Alexandria database"}, "ground_state": {"method": "r²SCAN+rVV10", "program": "our DFT code", "energy_above_hull_meV_per_atom": 107, "magnetic_order": "none"}, "notes_on_the_results": {"notes": ["Part of La 5d lies far down, among the s bands, which pull its lower mark down to −8.8 eV, and can pull its centre too, which comes out at −3.21 eV, so neither is given as a value.", "Part of Sn 5p lies far down, among the s bands, which pull its lower mark down to −8.2 eV, so that isn't given as a value.", "Within 1.5 eV of the Fermi level the density of states, per eV and atom and averaged over about 0.1 eV, is highest (0.71) at −0.10 eV. Within 1.5 eV of the Fermi level it is lowest (0.39) at +0.25 eV."]}, "run_times": {"this_property": ["Our DFT code, r²SCAN+rVV10 single point with density of states (4 atoms, 392 k-points, 2,535-point k-mesh for the density of states): 35 s on 4 vCPUs (Intel Xeon)."]}}